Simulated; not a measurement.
{"series": "Added F atoms in amorphous In–Ga–Zn oxide (In:Ga:Zn = 4:2:3)", "what_changes": "the site", "about": "These values are gathered from the members' own records, and the series may have further members that aren't given here. A pair of members is compared in the methods that have both. The methods disagree on it if two put it in opposite orders, each by more than any stated margin, and it's otherwise too close to tell if one is within that margin. Signs are counted likewise. A percentage is null where the mean size is within the margin. Agreement between methods doesn't show that they're right.", "quantities": [{"quantity": "the formation energy at charge −1, in eV"}, {"quantity": "the barrier of the lowest hop found at charge −1 (F moves to another place), in eV", "methods_and_checks": ["Plane-wave PAW DFT in our DFT code, in periodic amorphous cells of about 72 metal atoms that a learned potential quenched and r²SCAN relaxed. r²SCAN found the structures, and the hybrids are single points there. DD-PBE0 has 1/ε∞ of exact exchange, and HISS is a double range-separated hybrid. Each site is an O that was chosen at random, apart from its cell's others. \"HSE06, relaxed\" is no single point, but has each structure converged again in HSE06. At each charge DFT relaxed starting structures about the site. Where a first round of those gave a form of the wanted sort, with an even number of electrons, a learned potential proposed more. The lowest form of that sort was taken, which needn't be the lowest in the cell. Where hops were searched, it then settled, step by step, into any lower minimum that it reaches with its charge kept, either over less than 0.2 eV or, if that minimum is no hop away, by a way no higher than its lowest hop. The film wasn't annealed about it. Only the ion F⁻ was searched, between the film's atoms or in the place of an O that it pushes out. The first starts lay within about 3.5 Å of the chosen O, and were followed wherever they relaxed to. A hop moves the defect by over 1.5 Å, or changes which anions are bonded to each other. It keeps its charge all the way, and in r²SCAN has a barrier back of at least 0.15 eV. Ways on which the charge leaves for a band weren't aimed at, and don't count. A move of under 2.5 Å counts only if the ion both loses a metal and gains one. Changing places with an O was hardly searched. A hop may only cross the void that it's in, and leaving that can take several times as much, so the lowest doesn't show how mobile it is. A hop's barrier is r²SCAN's highest saddle over the start, with no zero-point energy or correction for images. Where it has several, those within 0.1 eV of that one were tested too, and some lower ones, as where its prefactor is large. Its rate adds the waiting time over any of them that lengthens the wait by a quarter or more in some method. An untested one may still be the slowest. A rate is along that one way, and counts no time in any minimum but the start. A hop's end may fall further. A single hop may be undone, so these aren't the activation energies of diffusion. A hop is a site's lowest of its sort in r²SCAN, even where the defect would sooner ionise. A site has no value where none of that sort was converged, and may have none where its search suggests a lower one, so those that have one needn't be typical. Nor has it one in a method in which the hop is shallow, with a filled level at its start or a counted saddle over the conduction edge or within 0.3 eV of it. Of a site's hops that end with the same sort of bonds among anions, only the lowest counts, and none does where a lower way was left unjoined. At 14 sites of seven such defects in two compositions, r²SCAN's search was repeated with about twice the starts and paths. Two, of F and Cl in an O's place, found lower starts and hadn't ended. Of the others' 14 lowest barriers, eight stayed within 0.05 eV, and six fell, by 3 to 23%, so a lower hop is often missed. Converged again in cells four times as large, in r²SCAN at the lower cutoff, 13 barriers moved by 0.06 eV (root mean square; 4% of their mean), and one of them by about 20%. Another, which moves 26 atoms, didn't converge there. At the same structures, 94 r²SCAN barriers, none of them O₂'s, differed in VASP by 0.05 eV (root mean square; 4% of their mean), and the oxide ion's by 9%. Against the RPA at the same structures, 131 barriers of F, Cl, N₂ and the oxide ion differed by 8% in r²SCAN, 4% in HSE06, 5% in DD-PBE0 and 14% in HISS (root mean squares, over their mean of 1.3 eV). These defects' prefactors weren't tested, and nor was the harmonic approximation. We know of no measured barrier or rate that is surely this defect's, so these values are unchecked."], "members": [{"member": "cell 1, site 120", "note": "Its own metals are Zn3.", "r²SCAN": 1.23, "HSE06": 1.2, "DD-PBE0": 1.19, "HISS": 1.2}, {"member": "cell 1, site 121", "note": "Its own metals are In2Zn.", "r²SCAN": 0.74, "HSE06": 0.77, "DD-PBE0": 0.78, "HISS": 0.86, "HSE06, relaxed": 0.75}, {"member": "cell 2, site 107", "note": "Its own metals are In3.", "r²SCAN": 1.33, "HSE06": 1.31, "DD-PBE0": 1.32, "HISS": 1.39, "HSE06, relaxed": 1.31}, {"member": "cell 2, site 113", "note": "Its own metals are In3.", "r²SCAN": 1.33, "HSE06": 1.31, "DD-PBE0": 1.32, "HISS": 1.39, "HSE06, relaxed": 1.31}, {"member": "cell 3, site 123", "note": "Its own metals are In2.", "r²SCAN": 2.25, "HSE06": 2.34, "DD-PBE0": 2.36, "HISS": 2.59, "HSE06, relaxed": 2.33}, {"member": "cell 3, site 76", "note": "Its own metals are In2Zn. It starts from a lower form than the first search's, into which it settled.", "r²SCAN": 2.1, "HSE06": 2.08, "DD-PBE0": 2.1, "HISS": 2.24, "HSE06, relaxed": 2.07}, {"member": "cell 4, site 127", "note": "Its own metals are InZn2.", "r²SCAN": 0.7, "HSE06": 0.71, "DD-PBE0": 0.72, "HISS": 0.8, "HSE06, relaxed": 0.71}, {"member": "cell 4, site 80", "note": "Its own metals are InGa.", "r²SCAN": 1.48, "HSE06": 1.51, "DD-PBE0": 1.52, "HISS": 1.62, "HSE06, relaxed": 1.5}, {"member": "cell 5, site 72", "note": "Its own metals are InZn.", "r²SCAN": 1.41, "HSE06": 1.45, "DD-PBE0": 1.46, "HISS": 1.55, "HSE06, relaxed": 1.46}, {"member": "cell 5, site 96", "note": "Its own metals are In2Zn.", "r²SCAN": 1.48, "HSE06": 1.57, "DD-PBE0": 1.59, "HISS": 1.76, "HSE06, relaxed": 1.56}, {"member": "cell 6, site 152", "note": "Its own metals are In2Zn.", "r²SCAN": 0.48, "HSE06": 0.49, "DD-PBE0": 0.49, "HISS": 0.51, "HSE06, relaxed": 0.49}, {"member": "cell 6, site 86", "note": "Its own metals are In2Zn.", "r²SCAN": 1.35, "HSE06": 1.41, "DD-PBE0": 1.4, "HISS": 1.37, "HSE06, relaxed": 1.42}], "agreement": {"margin": 0.05, "all methods": {"on_each_member's_sign": {"agree": 12, "disagree": 0}, "on_each_pair's_order": {"agree": 59, "disagree": 0, "too_close_to_tell": 7}}, "HSE06 against r²SCAN": {"on_each_member's_sign": {"agree": 12, "disagree": 0}, "on_each_pair's_order": {"agree": 60, "disagree": 0, "too_close_to_tell": 6}, "mean_difference": 0.0225, "mean_absolute_difference_as_percent_of_the_mean_size": 2.8, "mean_absolute_difference_in_changes_between_members_as_percent_of_their_mean_size": 8.4}, "DD-PBE0 against r²SCAN": {"on_each_member's_sign": {"agree": 12, "disagree": 0}, "on_each_pair's_order": {"agree": 61, "disagree": 0, "too_close_to_tell": 5}, "mean_difference": 0.0308, "mean_absolute_difference_as_percent_of_the_mean_size": 3.1, "mean_absolute_difference_in_changes_between_members_as_percent_of_their_mean_size": 9.1}, "HISS against r²SCAN": {"on_each_member's_sign": {"agree": 12, "disagree": 0}, "on_each_pair's_order": {"agree": 61, "disagree": 0, "too_close_to_tell": 5}, "mean_difference": 0.117, "mean_absolute_difference_as_percent_of_the_mean_size": 9.2, "mean_absolute_difference_in_changes_between_members_as_percent_of_their_mean_size": 20.2}, "HSE06, relaxed against r²SCAN": {"on_each_member's_sign": {"agree": 11, "disagree": 0}, "on_each_pair's_order": {"agree": 48, "disagree": 0, "too_close_to_tell": 7}, "mean_difference": 0.0236, "mean_absolute_difference_as_percent_of_the_mean_size": 2.7, "mean_absolute_difference_in_changes_between_members_as_percent_of_their_mean_size": 7.7}}}]}